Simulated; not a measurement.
{"formula": "Ba2LuRuO6", "space_group": "Fm-3m", "property": "Bader charges", "method": {"name": "r²SCAN, with Bader's analysis of the density", "program": "our DFT code", "known_error": "In our tests on over 100 crystals, our DFT code's and VASP's mean charges of an element differed by 0.01 e in the median, and by about 0.3 e at most, in perchlorates, where our DFT code's match a calculation with all the electrons."}, "notes": ["A Bader charge is not an oxidation state: in a salt it's usually smaller, and in an alloy it also counts how the atoms share the space.", "Our own script averages the atoms' charges, and gives any maximum of the density on a bond between two like atoms of a non-metal or metalloid to those atoms.", "The remaining notes are on the crystal's structure and ground state.", "r²SCAN can choose the wrong magnetic order, or give one to a crystal that really has none."], "caution": "The crystal's structure or ground state is in some doubt; see the notes after the results.", "values": {"mean_charges_e": {"Ba": 1.58, "Lu": 2.17, "Ru": 2.13, "O": -1.24}, "mean_basin_volumes_Å3": {"Ba": 22.0, "Lu": 11.2, "Ru": 9.6, "O": 12.9}}, "structure": {"cell": {"a": 8.281}, "sites": [["Ba", "8c", 0.25, 0.25, 0.25], ["Lu", "4a", 0, 0, 0], ["Ru", "4b", 0.5, 0.5, 0.5], ["O", "24e", 0.2633, 0, 0]], "relaxed_in": "r²SCAN", "starting_structure": "a measured one from the Crystallography Open Database"}, "ground_state": {"method": "r²SCAN", "program": "our DFT code", "energy_above_hull_meV_per_atom": 0, "magnetic_order": "antiferromagnetic"}, "notes_on_the_results": {"notes": ["The remaining notes are on the crystal's structure and ground state.", "Without a U, the gap in r²SCAN of a compound with moments on an open d shell can be several times too narrow.", "The ground state leaves out spin–orbit coupling, which is strong on Ru, and can change or remove the moments, and with them the order and any gap."]}, "run_times": {"this_property": ["Our DFT code, r²SCAN single point with Bader charges (20 atoms, 150 k-points, spin-polarised): 25 s on 16 vCPUs (AMD EPYC)."]}}